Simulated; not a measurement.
{"material": "amorphous In₆₇Sn₃₃ oxide", "family": "amorphous oxide semiconductors", "design": {"base": "In", "second": "Sn", "second_percent": 33, "third": null, "third_percent": 0, "fourth": null, "fourth_percent": 0}, "nominal_atomic_percent": {"In": 25.14, "O": 62.48, "Sn": 12.38}, "method": "One cell of this glass, which learned potentials quenched from the melt and DFT then relaxed. One cell's values scatter about the glass's. Springs kept the hot anions from pairing. So fast a quench leaves more disorder than a real glass has, and the composition may really crystallise or unmix. VASP then calculated the cells in r²SCAN+rVV10 at one k-point, without spin. A cell counts as relaxed if no force is over 0.15 eV/Å. A learned potential proposes how the ions follow a strain or a field, and directions in which it slides are pinned. That can leave one cell's modulus a fifth too high. The moduli are Voigt's averages, an upper bound. Neighbours are counted within 1.32 times the cation's usual distance to its three nearest anions, and their means are over the cations. The mean bond length averages each kind of bond's median. The formation energy is from the elements' crystals and molecules, whose runs had their own cutoff and k-meshes, with no correction. The electrons' responses are plain r²SCAN's. ε∞ is from our DFT code, by perturbation theory on a 3×3×3 mesh, with the cells as VASP had relaxed them. The ions' part of κ is VASP's, with Born charges from a finite field at one k-point. The spectrum is VASP's, of independent electrons on a 3×3×3 mesh, with the empty bands raised by HSE06's shift. Tauc's line is fitted where α is 30,000 to 200,000 per cm, and no gap is given where it ends well below the cells' lowest transitions. The index is at 633 nm, from our DFT code's ε∞, with that spectrum's dispersion.", "check_against_measurements": {"summary": "Against measurements on dense films and bulk glasses of oxides and oxynitrides, this method's mean error, and its root-mean-square error in a change, were: density 1% low and 5% (45 cases); Young's modulus 18% low and 21% (29 cases); index 1% high and 3% (34 cases); dielectric constant κ 3% low and 37% (76 cases); Tauc gap 13% low and 23% (31 cases, and 1 with no value). Over amorphous materials of all sorts, they were 1% high and 2% for 50 bond lengths, and 1% high and 13% for 53 coordination numbers. No formation energy or thermal conductivity was compared. Those cases had ε∞ from VASP's finite field at one k-point, so the index and κ with our DFT code's ε∞ haven't been compared with measurements.", "properties": {"density": {"bar": "met", "least_change_taken_as_resolved": "12%"}, "Young's modulus": {"bar": "missed, with an error in a change of 21% (23% among films), against a bar of 11% and 64% for predicting no change", "least_change_taken_as_resolved": "26%"}, "refractive index": {"bar": "missed, with an error in a change of 4.1% among films, against a bar of 3.5% and 19% for predicting no change", "least_change_taken_as_resolved": "7%"}, "dielectric constant κ": {"bar": "missed, with an error in a change of 37% (45% among films), against a bar of 15% and 90% for predicting no change", "least_change_taken_as_resolved": "57%"}, "mean bond length": {"bar": "missed, with an error in a change of 2.7% among films, against a bar of 2% and 22% for predicting no change", "least_change_taken_as_resolved": "4%"}, "mean coordination number": {"bar": "missed, with an error in a change of 13% (15% among films), against a bar of 10% and 69% for predicting no change", "least_change_taken_as_resolved": "17%"}}}, "atoms_in_the_cell": {"In": 26, "O": 63, "Sn": 12}, "density_g_per_cm3": 6.638, "youngs_modulus_gpa": 123.7, "mean_coordination": 5.658, "mean_bond_length_angstrom": 2.127, "formation_energy_ev_per_atom": -1.764, "static_dielectric_constant": 14.538, "refractive_index": 2.157, "bulk_modulus_gpa": 120.337, "shear_modulus_gpa": 46.55, "electronic_dielectric_constant": 4.373, "hse06_gap_between_levels_at_gamma_ev": 2.203, "failures": [], "structure_from_the_learned_potential": {"cubic_cell_side_angstrom": 11.08, "positions_angstrom": {"In": [[3.961, 1.778, 4.631], [3.429, 7.711, 0.6], [1.203, 1.176, 3.205], [9.455, 0.601, 0.016], [9.44, 6.191, 2.712], [2.575, 8.074, 7.522], [2.786, 0.701, 7.464], [9.397, 3.389, 4.908], [7.025, 8.262, 3.524], [8.59, 6.113, 9.873], [1.18, 6.281, 5.068], [11.068, 7.234, 0.22], [4.802, 4.102, 6.969], [1.14, 2.698, 6.098], [1.314, 2.436, 10.204], [8.821, 3.548, 0.861], [4.859, 0.09, 9.959], [2.055, 4.787, 2.324], [8.098, 9.597, 8.485], [6.581, 4.216, 3.845], [6.007, 5.842, 1.292], [9.464, 8.508, 5.611], [5.266, 6.92, 8.989], [9.105, 2.484, 8.685], [6.152, 3.371, 9.831], [4.153, 2.491, 1.501]], "O": [[4.577, 10.966, 7.925], [1.633, 6.074, 0.636], [7.024, 6.036, 8.385], [2.601, 0.762, 9.733], [1.474, 8.763, 0.929], [8.392, 8.218, 10.09], [4.944, 1.973, 10.753], [6.09, 9.539, 2.103], [8.856, 2.171, 6.674], [7.186, 10.903, 7.129], [5.851, 6.257, 3.434], [3.103, 7.136, 9.557], [8.373, 6.994, 4.497], [7.296, 8.358, 6.708], [2.241, 10.292, 3.047], [7.736, 4.489, 5.6], [4.022, 5.658, 0.796], [1.732, 9.927, 7.8], [2.182, 0.915, 5.331], [7.874, 2.309, 10.422], [0.703, 1.494, 7.876], [8.298, 9.787, 4.277], [5.358, 5.972, 6.115], [3.804, 9.991, 0.448], [7.902, 1.703, 4.285], [9.233, 0.326, 9.007], [9.385, 4.523, 8.699], [5.72, 3.763, 2.037], [10.31, 7.983, 2.001], [1.438, 6.408, 7.146], [2.567, 3.545, 0.415], [10.394, 2.443, 10.46], [3.164, 2.819, 6.773], [4.66, 8.363, 7.636], [8.55, 4.28, 2.952], [6.222, 2.757, 7.803], [0.209, 8.164, 4.646], [7.169, 4.865, 10.933], [11.076, 2.37, 4.377], [2.96, 5.435, 4.138], [10.643, 6.909, 9.371], [8.5, 10.307, 1.275], [4.494, 0.814, 2.781], [5.376, 0.418, 5.442], [0.291, 5.454, 3.337], [4.535, 4.787, 9.075], [9.696, 5.504, 0.637], [10.723, 10.786, 3.198], [5.52, 3.033, 5.196], [5.246, 8.872, 4.639], [2.703, 2.82, 3.096], [7.623, 7.289, 1.69], [9.317, 1.71, 1.818], [3.699, 7.974, 2.673], [0.106, 10.395, 10.309], [5.586, 7.632, 10.961], [9.902, 9.494, 7.337], [1.372, 4.313, 9.084], [9.535, 6.658, 6.838], [2.785, 7.837, 5.438], [1.365, 1.15, 1.092], [6.656, 10.195, 10.038], [11.071, 4.409, 6.175]], "Sn": [[11.05, 10.722, 8.314], [0.633, 9.061, 2.929], [7.165, 8.93, 0.46], [2.805, 5.165, 10.228], [10.943, 5.51, 7.945], [5.633, 9.761, 6.511], [6.95, 1.605, 6.172], [8.752, 0.259, 3.098], [1.88, 10.603, 0.143], [4.24, 9.927, 2.753], [4.265, 6.936, 4.51], [7.56, 6.291, 6.447]]}}, "structure_relaxed_by_dft": {"cubic_cell_side_angstrom": 11.066, "positions_angstrom": {"In": [[3.957, 1.773, 4.606], [3.432, 7.715, 0.599], [1.19, 1.177, 3.202], [9.463, 0.602, 0.029], [9.421, 6.188, 2.701], [2.574, 8.069, 7.507], [2.801, 0.706, 7.456], [9.389, 3.399, 4.892], [7.011, 8.252, 3.522], [8.59, 6.103, 9.861], [1.161, 6.25, 5.068], [11.051, 7.259, 0.213], [4.785, 4.099, 6.963], [1.136, 2.697, 6.103], [1.313, 2.436, 10.155], [8.829, 3.55, 0.856], [4.857, 0.087, 9.957], [2.025, 4.778, 2.311], [8.092, 9.585, 8.48], [6.566, 4.21, 3.835], [6.0, 5.836, 1.284], [9.447, 8.499, 5.602], [5.262, 6.908, 8.972], [9.104, 2.478, 8.668], [6.153, 3.368, 9.819], [4.135, 2.495, 1.489]], "O": [[4.575, 10.928, 7.927], [1.616, 6.07, 0.637], [7.022, 6.017, 8.375], [2.609, 0.761, 9.723], [1.477, 8.757, 0.935], [8.406, 8.209, 10.085], [4.943, 1.973, 10.737], [6.08, 9.527, 2.094], [8.856, 2.167, 6.656], [7.193, 10.892, 7.11], [5.84, 6.25, 3.427], [3.091, 7.146, 9.545], [8.357, 6.981, 4.493], [7.286, 8.343, 6.701], [2.244, 10.282, 3.076], [7.724, 4.475, 5.596], [4.015, 5.653, 0.782], [1.732, 9.921, 7.787], [2.185, 0.916, 5.335], [7.872, 2.304, 10.411], [0.684, 1.503, 7.882], [8.283, 9.779, 4.274], [5.345, 5.961, 6.1], [3.806, 9.979, 0.454], [7.871, 1.701, 4.272], [9.226, 0.322, 9.005], [9.385, 4.516, 8.691], [5.705, 3.754, 2.026], [10.305, 7.979, 2.01], [1.463, 6.387, 7.141], [2.553, 3.534, 0.396], [10.389, 2.45, 10.456], [3.138, 2.827, 6.829], [4.659, 8.336, 7.604], [8.53, 4.276, 2.938], [6.215, 2.753, 7.789], [0.204, 8.135, 4.647], [7.167, 4.862, 10.918], [11.048, 2.339, 4.394], [2.94, 5.428, 4.117], [10.645, 6.919, 9.348], [8.487, 10.301, 1.276], [4.48, 0.814, 2.76], [5.358, 0.415, 5.436], [0.266, 5.424, 3.337], [4.523, 4.781, 9.065], [9.704, 5.501, 0.633], [10.706, 10.759, 3.201], [5.491, 3.04, 5.188], [5.228, 8.873, 4.63], [2.681, 2.82, 3.091], [7.623, 7.278, 1.687], [9.334, 1.719, 1.832], [3.686, 7.956, 2.673], [0.12, 10.364, 10.289], [5.589, 7.625, 10.94], [9.899, 9.472, 7.329], [1.359, 4.324, 9.065], [9.533, 6.644, 6.826], [2.772, 7.832, 5.423], [1.35, 1.136, 1.094], [6.649, 10.174, 10.021], [11.058, 4.414, 6.16]], "Sn": [[11.035, 10.708, 8.301], [0.646, 9.044, 2.945], [7.164, 8.917, 0.46], [2.791, 5.171, 10.212], [10.94, 5.51, 7.936], [5.632, 9.751, 6.507], [6.943, 1.609, 6.163], [8.743, 0.264, 3.097], [1.886, 10.591, 0.143], [4.241, 9.908, 2.778], [4.25, 6.921, 4.502], [7.557, 6.276, 6.441]]}}, "run_times": ["melt and quench on the learned potential PET-MAD-S 1.6, 2 runs (96 atoms): 6,266 to 13,411 s each on 4 vCPUs (Intel Xeon).", "r²SCAN response to a field in our DFT code, 4 runs (96 to 104 atoms): 28 to 35 s each on one H100."]}